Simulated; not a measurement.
{"formula": "Y4In2O", "space_group": "P2_1/m", "property": "surface energy and work function", "of": {"face": "(0 0 1)", "termination": "In, with Y at 0.52 Å beneath it as cut"}, "method": {"name": "r²SCAN on a slab", "program": "dft", "known_error": "In our r²SCAN tests on four faces of Fe and Ni, work functions were 0.25 to 1.0 eV too low, and Fe's mean surface energy matched measurement; other magnets' are untested."}, "notes": ["The slab was started in the crystal's magnetic order, and no other was tried at the face.", "The surface stress is rough: in our test on one face of a metal, it went from 0.8 to 1.9 N/m with the mesh and the thickness.", "The cut breaks 13.7 Y–In (3.18 to 3.23 Å) bonds per nm², for the two new faces together.", "The slab is bare and stoichiometric. A learned potential (PET-OMat) chose its cut and starting positions, from which r²SCAN relaxed it. A reconstruction may have been missed, and no other thickness was tried."], "caution": "The crystal's structure or ground state is in some doubt; see the notes after the results.", "values": {"surface_energy_J_per_m2": 1.02, "work_function_eV": 3.65, "tensile_surface_stress_averaged_over_directions_N_per_m": 0.7, "outer_atoms_move_out_from_slab_middle_A": {"In": -0.18}}, "structure": {"cell": {"a": 6.37, "b": 6.851, "c": 9.068, "beta": 110.67}, "sites": [["Y", "2e", 0.0807, 0.25, 0.3513], ["Y", "2e", 0.1311, 0.25, 0.9497], ["Y", "4f", 0.464, 0.5024, 0.7236], ["In", "2e", 0.6926, 0.25, 0.0268], ["In", "2e", 0.8115, 0.25, 0.5873], ["O", "2e", 0.2984, 0.25, 0.208]], "relaxed_in": "r²SCAN", "starting_structure": "a calculated one from the Alexandria database", "slab": {"atoms": 28, "thickness_A": 17.0, "surface_cell": {"a": 6.37, "b": 6.85, "gamma": 90.0}}}, "ground_state": {"method": "r²SCAN", "program": "dft", "energy_above_hull_meV_per_atom": 40, "magnetic_order": "ferromagnetic", "kind_of_order_is_decided_in_this_method": false}, "notes_on_the_results": {"notes": ["The remaining notes are on the crystal's structure and ground state.", "The magnetic order is undecided, since a rougher run with opposed spins, which are slight within the atomic spheres, ended near or below parallel spins and wasn't followed up. DFT often gives a metal weak moments that the real one lacks, so this one's may not be real."]}, "run_times": {"this_property": ["The learned potential PET-OMat, first guess at the structure, which DFT may not use (14 atoms): 11 s on 4 vCPUs (AMD EPYC).", "The learned potential PET-OMat, screening and relaxations of candidate slabs, 3 runs (at most 96 atoms): from 45 s (1 face) to 3.0 min (14 faces) on 16 vCPUs, summing to 5.3 min.", "r²SCAN relaxation in a fixed cell, 5 runs (28 atoms, spin-polarised, cell with vacuum): from 2.3 min (24 k-points, 6 steps) to 5.3 min (24 k-points, 7 steps) on 16 vCPUs (AMD EPYC), summing to 18 min.", "r²SCAN single point, 8 runs (spin-polarised): from 87 s (14 atoms, 528 k-points) to 8.3 min (28 atoms, 54 k-points, cell with vacuum) on 16 vCPUs (AMD EPYC), summing to 24 min.", "Together these used 13 vCPU-hours.", "These runs were for 5 cuts of its faces together."]}}